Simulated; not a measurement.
{"formula": "MgHg2CdS4", "space_group": "I-42m", "property": "second-order optical susceptibility", "method": {"name": "r²SCAN perturbation theory to third order, for the electrons at low frequency with the ions held, on the structure from r²SCAN+rVV10", "program": "The DFT code, with our own scripts for the figures over directions", "known_error": "In our tests on CdTe, ZnGeP₂, GaAs and ZnO, whose gaps in r²SCAN are under 1.5 eV, the largest entries were 1.2, 1.2, 1.35 and 3.2 times those measured with infrared light (ZnO's by Zu et al., arXiv:2304.14532), and a smaller entry was far rougher."}, "notes": ["The response has local fields but no excitons, and keeps r²SCAN's own gap, which is about 1.2 eV on its k-mesh, though a mesh can miss the band edges.", "d is half of χ⁽²⁾, in Voigt's notation with x, y and z along a, b and c. Symmetry, and Kleinman's at low frequency, gives the entries that aren't listed, and all change sign in the inverted crystal.", "A powder's d is Kurtz and Perry's root mean square over orientations, which ignores phase matching. The largest d is a size, without its sign.", "A direction in square brackets is a lattice vector's.", "The tests that give the known error had no compound of Hg.", "The values leave out spin–orbit coupling.", "The remaining notes are on the crystal's structure and ground state.", "Without spin–orbit coupling, a narrow gap in r²SCAN+rVV10 of a compound of Sb, Te, Hg or Tl can be too wide as well as too narrow."], "structure": {"cell": {"a": 5.839, "c": 11.551}, "sites": [["Mg", "2a", 0, 0, 0], ["Hg", "4d", 0, 0.5, 0.25], ["Cd", "2b", 0, 0, 0.5], ["S", "8i", 0.2431, 0.2431, 0.12]], "relaxed_in": "r²SCAN+rVV10", "starting_structure": "a calculated one from the Alexandria database"}, "values": {"powder_d_pm_per_V": 22.9, "largest_d_with_pump_and_harmonic_polarised_alike_pm_per_V": 31.3, "light_polarised_for_that_d": "along [221]", "d_pm_per_V": {"d14": 27.1}, "refractive_indices_for_light_polarised": {"across c": 2.513, "along c": 2.464}, "miller_ratio_pm_per_V": 0.16}, "ground_state": {"method": "r²SCAN+rVV10", "program": "dft", "energy_above_hull_meV_per_atom": 42, "magnetic_order": "none"}, "notes_on_the_results": {"notes": ["Miller's ratio is the powder's d over the cube of the mean linear susceptibility. The run bounds its own numerical error at 0.01 pm/V in an entry of d."]}, "run_times": {"this_property": ["r²SCAN DFPT Raman tensors and χ⁽²⁾ with their ground state (8 atoms, 4×4×4 k-mesh, 8×8×8 k-mesh for the density and further k-points of its own for the field's response): 5.8 min on 16 vCPUs (AMD EPYC)."]}}